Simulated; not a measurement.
{"formula": "LuIn(BO3)2", "space_group": "R-3", "property": "Bader charges", "method": {"name": "r²SCAN, with Bader's analysis of the density", "program": "our DFT code", "known_error": "In our tests on over 100 crystals, our DFT code's and VASP's mean charges of an element differed by 0.01 e in the median, and by about 0.3 e at most, in perchlorates, where our DFT code's match a calculation with all the electrons."}, "notes": ["A Bader charge is not an oxidation state: in a salt it's usually smaller, and in an alloy it also counts how the atoms share the space.", "Our own script averages the atoms' charges, and gives any maximum of the density on a bond between two like atoms of a non-metal or metalloid to those atoms.", "The remaining notes are on the crystal's structure and ground state.", "The gap in r²SCAN is typically 20 to 30% too narrow, by our tests."], "structure": {"cell": {"a": 4.876, "c": 15.858}, "sites": [["Lu", "3a", 0, 0, 0], ["In", "3b", 0, 0, 0.5], ["B", "6c", 0, 0, 0.2466], ["O", "18f", -0.004, 0.2805, 0.7519]], "relaxed_in": "r²SCAN", "starting_structure": "a calculated one, made by putting other elements into a structure from the Materials Project or the Crystallography Open Database and relaxing it with the learned potential PET-OMat"}, "values": {"mean_charges_e": {"Lu": 2.3, "In": 2.06, "B": 2.42, "O": -1.53}, "mean_basin_volumes_Å3": {"Lu": 11.8, "In": 11.4, "B": 1.5, "O": 13.8}}, "ground_state": {"method": "r²SCAN", "program": "our DFT code", "energy_above_hull_meV_per_atom": 6, "magnetic_order": "none"}, "run_times": {"this_property": ["Our DFT code, r²SCAN single point with Bader charges (10 atoms, 432 k-points): 19 s on 4 vCPUs (Intel Xeon)."]}}